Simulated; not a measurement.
{"formula": "MgMnAs", "space_group": "P4/nmm", "property": "magnetic moments under pressure", "method": {"name": "r²SCAN, from cells of slightly less and more volume with the shape and atoms relaxed, at 0 K", "program": "dft", "known_error": "In our tests of r²SCAN on three strongly magnetic metals, the net moment's fall with pressure was within 12% of the measured one in two of them, but three times too small in YFe₂, and in 29 crystals whose d ln m/d ln V was 1 or more, another meta-GGA found no magnetic order in half, and typically differed by a factor of two in the rest."}, "notes": ["r²SCAN can give V, Cr or Mn moments that are too large, or that the real metal lacks, and may then make it far too soft. In one test, on ten metals in which a third or more of the atoms were of those elements and had at least 1 μB, three bulk moduli were 24 to 43% below the measured ones, and the rest within 18%.", "The remaining notes are on the crystal's structure and ground state.", "r²SCAN can give a metal moments that are too large, or that the real one lacks, and can choose the wrong order.", "r²SCAN's large moments on Mn made several metals' volumes over 5% too large in our tests."], "caution": "The crystal's structure or ground state is in some doubt; see the notes after the results.", "values": {"log_moment_slope_with_log_volume": 0.71, "hydrostatic_bulk_modulus_GPa": 65.4}, "structure": {"origin_choice": 2, "cell": {"a": 3.988, "c": 6.525}, "sites": [["Mg", "2c", 0.25, 0.25, 0.3318], ["Mn", "2a", 0.75, 0.25, 0], ["As", "2c", 0.25, 0.25, 0.7429]], "relaxed_in": "r²SCAN", "starting_structure": "a calculated one from the Alexandria database"}, "ground_state": {"method": "r²SCAN", "program": "dft", "energy_above_hull_meV_per_atom": 72, "magnetic_order": "antiferromagnetic"}, "notes_on_the_results": {"notes": ["With 2% less and more volume (steps of 0.02 in ln V), and the shape and atoms relaxed, in the same magnetic order, the pressure changes by +1.36 and −1.25 GPa, which is a bulk modulus of 65.4 GPa. Each 1% of volume changes a by 0.37% and c by 0.25%.", "The integral of the spin density's size, which is 1.33 μB per atom, changes by −1.45% when squeezed and by +1.41% when stretched, so d ln m/d ln V is 0.71.", "The remaining notes are on the crystal's structure and ground state.", "In its magnetic order, a distortion strains the crystal by up to 2.6% and shifts atoms by up to 0.07 Å, which is averaged out in the structure that is given."]}, "run_times": {"this_property": ["r²SCAN relaxation in a fixed cell, 7 runs (12 atoms, 462 k-points, spin-polarised): from 27 s to 82 s (both of those: 4 steps) on 16 vCPUs, summing to 5.0 min."]}}